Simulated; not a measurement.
{"material": "amorphous Si₀.₇Zr₀.₃O₁.₄₅N₀.₃₆ on InP", "family": "amorphous insulators on silicon, germanium and other cubic channels", "design": {"channel": "InP", "host": "Si", "guest": "Zr", "share": 0.3, "nitrogen": 0.2}, "what": "one cell of amorphous Si₀.₇Zr₀.₃O₁.₄₅N₀.₃₆", "formula": "Zr12N14O59Si28", "method": "Quenched from the melt with the learned potential PET-MAD, which also gave the vibrations, and relaxed with its cell in r²SCAN (our DFT code). The gap with vibrations is from one snapshot, so its difference from the gap at rest is noisy. A gap is at Γ. It passes over one filled level for every 20 anions, and up to as many empty ones that are spread over fewer than ten atoms. The optical permittivity is from r²SCAN in VASP.", "check_against_measurements": {"summary": "This method failed its check, against internal photoemission from one group on 12 channels and photoemission from seven groups on silicon. Between channels, a change in the insulator's conduction edge over the channel's valence edge was 0.68 eV off (root mean square), where 0.5 was allowed and predicting no change gives 0.70. A change of insulator was 0.69 eV off for electrons, against 0.64, and 0.87 for holes, against 0.92. Without silica, both were about twice as far off as predicting no change. Against internal photoemission, the conduction edges of insulators other than silica lay 0.5 eV too low on silicon, on average, and 0.5 eV too high on germanium. Barriers for holes were 0.7 eV too high on average, and Al₂O₃'s and HfO₂'s on silicon 0.9 to 2.3 eV too high. Nine of the alloy channels weren't compared, SiGe among them. The channel's gap, which the barrier for electrons subtracts, is unchecked, as are the density, the permittivity and the bonds.", "properties": {}}, "caveats": ["By our own rule, a cell is partly crystallised if its cations' strongest Bragg peak is over half a perfect crystal's. Glassy ones have 0.15 to 0.4 of it, and some lie between.", "The hybrid's gaps of these glasses can miss those of real films by about 2 eV either way. Silica's is 9.9 eV against a measured 8.9 (Afanas'ev and Stesmans, 2000)."], "quench_ps": 13.8, "partly_crystallised": false, "density_g_cm3": 3.167, "optical_permittivity_zz": 2.986, "gap_ev": {"r2scan": 3.722, "hse06": 4.639, "dielectric_dependent_pbe0": 6.146, "dielectric_dependent_pbe0_with_vibrations": 6.39}, "cations": {"Si": {"anions_around": 4.036, "median_bond_angstrom": 1.633}, "Zr": {"anions_around": 5.75, "median_bond_angstrom": 2.122}}, "largest_force_left_ev_angstrom": 0.048, "structure_from_learned_potential": {"lattice_angstrom": [[11.679, 0.0, 0.0], [0.0, 11.679, 0.0], [0.0, 0.0, 11.679]], "sites_fractional": [["Zr", 0.9095, 0.3545, 0.6467], ["Si", 0.881, 0.8852, 0.0027], ["Si", 0.3748, 0.1063, 0.779], ["Si", 0.3648, 0.4206, 0.0811], ["Si", 0.2744, 0.9535, 0.2221], ["O", 0.6197, 0.2239, 0.9136], ["O", 0.9567, 0.9995, 0.0117], ["N", 0.9544, 0.4539, 0.4875], ["Si", 0.519, 0.5621, 0.9026], ["O", 0.7424, 0.8797, 0.4692], ["O", 0.4611, 0.7252, 0.3687], ["O", 0.4991, 0.1401, 0.0838], ["Si", 0.7007, 0.435, 0.7686], ["O", 0.0763, 0.8324, 0.708], ["O", 0.906, 0.9759, 0.644], ["O", 0.5021, 0.0537, 0.7447], ["O", 0.625, 0.5988, 0.4752], ["O", 0.2181, 0.4806, 0.5625], ["O", 0.4658, 0.5049, 0.354], ["Si", 0.4939, 0.6096, 0.4366], ["O", 0.1482, 0.9011, 0.1972], ["Zr", 0.1713, 0.3714, 0.4389], ["Si", 0.3296, 0.3559, 0.886], ["Si", 0.7543, 0.796, 0.7945], ["O", 0.0784, 0.6162, 0.8582], ["O", 0.4123, 0.6159, 0.5501], ["Zr", 0.2385, 0.0709, 0.5153], ["N", 0.8021, 0.3296, 0.7957], ["O", 0.3391, 0.0615, 0.9042], ["Si", 0.6917, 0.2337, 0.7942], ["O", 0.2253, 0.7373, 0.0158], ["Zr", 0.0909, 0.7499, 0.1329], ["Si", 0.8314, 0.9606, 0.2247], ["O", 0.908, 0.1898, 0.6291], ["O", 0.5024, 0.6264, 0.7798], ["N", 0.7849, 0.5101, 0.6683], ["N", 0.9145, 0.8728, 0.3044], ["Zr", 0.0266, 0.6148, 0.4599], ["O", 0.2798, 0.5101, 0.1488], ["Zr", 0.1827, 0.7749, 0.83], ["O", 0.9637, 0.776, 0.0264], ["Si", 0.8794, 0.0879, 0.719], ["O", 0.3175, 0.3427, 0.3631], ["Si", 0.1012, 0.477, 0.8566], ["Si", 0.4648, 0.3214, 0.69], ["N", 0.9757, 0.8144, 0.4976], ["O", 0.1246, 0.9714, 0.427], ["O", 0.8206, 0.8869, 0.8785], ["N", 0.5372, 0.279, 0.3687], ["Si", 0.6139, 0.1248, 0.0097], ["Si", 0.8227, 0.1897, 0.171], ["O", 0.7926, 0.896, 0.1079], ["O", 0.0608, 0.4177, 0.9735], ["O", 0.1245, 0.1403, 0.9915], ["O", 0.6419, 0.4973, 0.8797], ["O", 0.8522, 0.7739, 0.6867], ["Si", 0.0491, 0.8682, 0.3759], ["O", 0.4038, 0.4448, 0.6788], ["O", 0.7599, 0.2477, 0.2803], ["O", 0.3238, 0.8976, 0.3389], ["O", 0.0159, 0.6338, 0.6244], ["O", 0.8464, 0.664, 0.412], ["O", 0.1215, 0.3634, 0.2253], ["N", 0.2867, 0.3062, 0.0224], ["O", 0.7816, 0.6729, 0.8503], ["O", 0.1579, 0.5322, 0.3535], ["O", 0.2787, 0.6532, 0.7107], ["O", 0.5367, 0.927, 0.4025], ["Si", 0.962, 0.8516, 0.6365], ["Si", 0.85, 0.806, 0.4208], ["Si", 0.4959, 0.1755, 0.4655], ["N", 0.7337, 0.0949, 0.7587], ["O", 0.6093, 0.0037, 0.938], ["N", 0.3842, 0.2552, 0.7948], ["O", 0.9806, 0.0948, 0.8168], ["O", 0.7106, 0.9905, 0.284], ["O", 0.4501, 0.2412, 0.5791], ["Si", 0.6796, 0.249, 0.3925], ["Zr", 0.9159, 0.6104, 0.7559], ["Si", 0.6215, 0.9973, 0.7961], ["Zr", 0.4504, 0.7688, 0.7053], ["O", 0.0106, 0.4429, 0.7558], ["N", 0.6273, 0.8551, 0.7542], ["O", 0.3615, 0.9232, 0.1144], ["O", 0.7271, 0.1385, 0.0863], ["N", 0.6056, 0.3322, 0.7171], ["N", 0.3568, 0.8245, 0.8397], ["O", 0.7342, 0.3462, 0.4763], ["O", 0.5045, 0.6636, 0.9998], ["O", 0.898, 0.0815, 0.2163], ["O", 0.3936, 0.8497, 0.5548], ["Si", 0.4443, 0.3748, 0.3154], ["Si", 0.4259, 0.8497, 0.4201], ["Si", 0.66, 0.982, 0.4118], ["Zr", 0.0768, 0.2873, 0.0729], ["N", 0.6383, 0.1193, 0.4619], ["O", 0.4542, 0.3756, 0.1764], ["O", 0.0946, 0.7427, 0.3296], ["O", 0.9135, 0.2717, 0.109], ["N", 0.4187, 0.46, 0.948], ["O", 0.387, 0.096, 0.4386], ["Si", 0.0548, 0.0392, 0.9224], ["Si", 0.1583, 0.4993, 0.2178], ["O", 0.1572, 0.2163, 0.5059], ["O", 0.2662, 0.0915, 0.2116], ["Si", 0.3201, 0.5459, 0.6315], ["Zr", 0.3898, 0.7923, 0.0027], ["Zr", 0.3343, 0.1305, 0.0568], ["Zr", 0.7731, 0.5132, 0.4905], ["O", 0.285, 0.0686, 0.6791], ["O", 0.1328, 0.9286, 0.8978], ["O", 0.0696, 0.5836, 0.1568], ["O", 0.2246, 0.4266, 0.8238]]}, "structure_after_r2scan": {"lattice_angstrom": [[11.223, 0.211, 0.14], [0.211, 11.937, -0.136], [0.14, -0.136, 11.831]], "sites_fractional": [["Zr", 0.9219, 0.3413, 0.639], ["Si", 0.882, 0.8894, 0.0004], ["Si", 0.3681, 0.1126, 0.7776], ["Si", 0.3685, 0.4174, 0.0821], ["Si", 0.2785, 0.9573, 0.2312], ["O", 0.6278, 0.2252, 0.9158], ["O", 0.9429, 0.0092, 0.0054], ["N", 0.9764, 0.4526, 0.4821], ["Si", 0.5239, 0.5561, 0.9028], ["O", 0.7555, 0.8862, 0.4752], ["O", 0.468, 0.7259, 0.3782], ["O", 0.4887, 0.1449, 0.0779], ["Si", 0.7046, 0.4259, 0.7594], ["O", 0.0869, 0.8264, 0.7106], ["O", 0.9196, 0.971, 0.6472], ["O", 0.4997, 0.0595, 0.7371], ["O", 0.6346, 0.578, 0.4465], ["O", 0.2198, 0.5075, 0.5507], ["O", 0.4404, 0.5074, 0.3581], ["Si", 0.4957, 0.605, 0.4326], ["O", 0.1426, 0.9065, 0.2267], ["Zr", 0.1601, 0.3848, 0.4472], ["Si", 0.33, 0.357, 0.891], ["Si", 0.754, 0.7987, 0.7912], ["O", 0.0655, 0.6157, 0.8557], ["O", 0.4304, 0.6152, 0.5587], ["Zr", 0.223, 0.0923, 0.5226], ["N", 0.8099, 0.3197, 0.784], ["O", 0.3361, 0.0661, 0.9005], ["Si", 0.6941, 0.2298, 0.7918], ["O", 0.2277, 0.7365, 0.027], ["Zr", 0.0908, 0.753, 0.1442], ["Si", 0.829, 0.9486, 0.2276], ["O", 0.9157, 0.1794, 0.6228], ["O", 0.5055, 0.622, 0.7844], ["N", 0.7878, 0.4977, 0.6586], ["N", 0.9238, 0.8622, 0.3003], ["Zr", 0.0477, 0.6278, 0.4593], ["O", 0.2756, 0.5105, 0.1425], ["Zr", 0.1758, 0.7739, 0.8424], ["O", 0.9804, 0.7894, 0.0214], ["Si", 0.8864, 0.0852, 0.7149], ["O", 0.3043, 0.3368, 0.3516], ["Si", 0.0919, 0.4799, 0.8548], ["Si", 0.4588, 0.3204, 0.6886], ["N", 0.9931, 0.8164, 0.4944], ["O", 0.125, 0.9827, 0.4337], ["O", 0.8213, 0.8812, 0.8791], ["N", 0.5341, 0.2874, 0.3771], ["Si", 0.6104, 0.1261, 0.0051], ["Si", 0.8181, 0.1747, 0.1706], ["O", 0.7919, 0.8904, 0.1086], ["O", 0.0364, 0.4233, 0.965], ["O", 0.1215, 0.1417, 0.9929], ["O", 0.6526, 0.4902, 0.8743], ["O", 0.8562, 0.7755, 0.6838], ["Si", 0.0692, 0.8749, 0.3672], ["O", 0.3973, 0.4434, 0.6751], ["O", 0.7574, 0.2418, 0.2783], ["O", 0.3358, 0.9014, 0.3418], ["O", 0.0212, 0.6386, 0.6212], ["O", 0.8596, 0.6652, 0.4191], ["O", 0.1025, 0.3743, 0.2068], ["N", 0.2838, 0.3085, 0.0238], ["O", 0.7727, 0.6744, 0.8385], ["O", 0.1584, 0.5299, 0.3442], ["O", 0.2798, 0.6546, 0.716], ["O", 0.5361, 0.9268, 0.4407], ["Si", 0.9733, 0.8459, 0.6348], ["Si", 0.8629, 0.8048, 0.4223], ["Si", 0.4884, 0.1809, 0.463], ["N", 0.7353, 0.0921, 0.7536], ["O", 0.6051, 0.0096, 0.9299], ["N", 0.3783, 0.2577, 0.7939], ["O", 0.9859, 0.0991, 0.8141], ["O", 0.7006, 0.9717, 0.2894], ["O", 0.4391, 0.2407, 0.5802], ["Si", 0.6817, 0.2484, 0.3953], ["Zr", 0.9114, 0.6068, 0.7435], ["Si", 0.6191, 0.9996, 0.79], ["Zr", 0.449, 0.7624, 0.7097], ["O", 0.0147, 0.4427, 0.7458], ["N", 0.6234, 0.8588, 0.7521], ["O", 0.3574, 0.9188, 0.1174], ["O", 0.7196, 0.125, 0.0897], ["N", 0.6043, 0.3263, 0.7168], ["N", 0.355, 0.8185, 0.8483], ["O", 0.7514, 0.3377, 0.475], ["O", 0.5101, 0.6546, 0.0023], ["O", 0.8924, 0.0679, 0.2205], ["O", 0.379, 0.8385, 0.564], ["Si", 0.4354, 0.377, 0.3164], ["Si", 0.425, 0.8473, 0.4342], ["Si", 0.6608, 0.9813, 0.4214], ["Zr", 0.0652, 0.2971, 0.0613], ["N", 0.6366, 0.1218, 0.4577], ["O", 0.4587, 0.3779, 0.179], ["O", 0.1208, 0.7431, 0.3351], ["O", 0.9055, 0.255, 0.1049], ["N", 0.4257, 0.4536, 0.9504], ["O", 0.3748, 0.1065, 0.4357], ["Si", 0.0517, 0.0439, 0.9223], ["Si", 0.1489, 0.5016, 0.211], ["O", 0.1395, 0.2416, 0.5277], ["O", 0.2628, 0.0904, 0.2136], ["Si", 0.3243, 0.5527, 0.6311], ["Zr", 0.3959, 0.7882, 0.0067], ["Zr", 0.3191, 0.1303, 0.0548], ["Zr", 0.7905, 0.5036, 0.482], ["O", 0.2735, 0.0793, 0.6809], ["O", 0.1327, 0.9318, 0.9016], ["O", 0.0583, 0.5944, 0.1603], ["O", 0.2256, 0.4347, 0.8339]]}, "run_times": ["r²SCAN and HSE06 on the channel's crystal in our DFT code (8 atoms): 28 s on 16 vCPUs (AMD EPYC).", "melt, quench and vibrations of the glass with PET-MAD, 6 runs (113 atoms): 938 to 1,040 s each on 4 vCPUs (Intel Xeon).", "r²SCAN relaxation of the glass in our DFT code, 6 runs (113 atoms): 189 to 367 s each on 16 vCPUs (AMD EPYC).", "levels of the glass in our DFT code, once with HSE06 and twice with dielectric-dependent PBE0, 6 runs (113 atoms): 261 to 456 s each on 16 vCPUs (AMD EPYC, Intel Xeon).", "melt and quench of the insulator on the channel with PET-MAD, 10 runs (257 atoms): 576 to 1,178 s each on 16 vCPUs (AMD EPYC, Intel Xeon).", "r²SCAN relaxation of the stack in our DFT code, 10 runs (257 atoms): 259 to 619 s each on 16 vCPUs (AMD EPYC, Intel Xeon)."]}